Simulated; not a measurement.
{"property": "capture of carriers at a defect's level", "host": "SiGe, ordered as zinc blende (the real alloy is random)", "formula": "SiGe", "space_group": "F-43m", "defect": "P on a site of Si next to P on a site of Si", "symbol": "P_Si–P_Si", "level": "(+2/+1)", "series": ["Capture at the levels of P_Si–P_Si in SiGe, ordered as zinc blende (the real alloy is random)", "Capture at the (+2/+1) level of P_Si in SiGe, ordered as zinc blende (the real alloy is random), alone and with a neighbouring defect"], "method": "Every value is calculated by DFT, and not measured, in our plane-wave PAW DFT code. Each is under its method's name: the screened hybrid HSE06; DD-r²SCAN, which is r²SCAN with a share of 1/ε∞ = 0.081 of unscreened exact exchange; the middle-range hybrid HISS; or plain r²SCAN, whose gap is too narrow. The cell has 216 sites, on r²SCAN's lattice, with a shifted 2×2×2 k-mesh and smooth cutoffs centred on 360 eV (HSE06 and HISS) and 390 eV (DD-r²SCAN and r²SCAN). The defect's runs and the band edges take large frozen cores for Ge. Each charge's start came from a search of many sites, shapes and spins in r²SCAN and HSE06, on an earlier build. HSE06 relaxed those starts. To find two states that a downhill path joins, one charge's structure is then given the other charge and relaxed. Each method relaxed both states at those spins, and followed each along the line through the minima, with closed shells kept unpolarised. Lower electronic states were searched for at both minima's structures, and not at the other points. The points take a looser SCF tolerance than the default, which moved a test's energy by under 0.2 meV. Where the carrier leaves its orbital on the defect, the difference of the two curves is extended as a straight line. Levels have Kumagai and Oba's correction (Phys. Rev. B 89, 195205), and count from that method's own band edges. Cross-sections follow Alkauskas, Yan and Van de Walle (Phys. Rev. B 90, 075202), on each method's anharmonic curves. All take HSE06's electron–phonon coupling with the bands within 26 meV of the edge, uncorrected for the cell's charge, and a point charge's Sommerfeld factor at HSE06's harmonic mean mass. That analysis is by our own code. There is no spin–orbit coupling, dispersion term, vibrational entropy or narrowing of the gap by vibrations.", "lab_check": {"result": "This kind missed most of the marks that were set before it was compared with measurements. Only its levels passed. The figures are HSE06's, mostly for Si, Ge and GaN, and no gate oxide or silicon nitride was checked.", "levels": "Passed in HSE06 and DD-r²SCAN, and missed in the other two. 55 of 57 were found, and missed by 0.13 eV on average (10% of the gap), and by up to 0.67. DD-r²SCAN's missed by 0.13, HISS's by 0.18 and r²SCAN's by 0.28. Differences within a host missed by 0.14 eV, which is 90% of their mean size, though those over 0.2 eV had the right sign in 93% of pairs. The only three in oxides (Ga₂O₃ and ZnO) were all about 0.4 eV too shallow (34 to 71% of their depth). HSE06's gaps of GaN and AlN are 8% too narrow, and the other hybrids' 5 to 16% too wide. Oxides' gaps may be further off.", "relaxation_energies": "Missed. 20 were too large by 0.17 eV on average (53% of the measured mean), as an offset and not a factor, and the other hybrids' were larger still. In GaN about 0.07 eV of that comes from how the measured ones are defined. Changes within a host were good to 28%, and those over 0.1 eV had the right sign in 96% of pairs. Ten phonon energies were 37% too low, largely as they leave out the ions beyond the cell.", "light": "Missed. All 16 energies were too low, by 0.45 eV on average (17%; DD-r²SCAN's missed by 12% and HISS's by 11%) and by up to 1.3 in ZnO, though changes over 0.2 eV within a host all had the right sign. Ten widths in GaN were within 11% on average, but their order was unreliable.", "cross_sections": "Missed badly. 30 of 44 got a value. The 16 that release under three times their relaxation energy were off by a median factor of 10, and by up to 10⁵. The other 14 were off by a median factor of about 6,000, and by up to 10¹⁰ or more, nearly all too low, as were all 7 at attractive centres.", "barriers": "Missed. The cross-sections' own had a value for only 11, which missed by 0.02 eV on average, or as much as their size. Of the 16 classical barriers on the curves, 8 were under 0.1 eV, and the rest were 0.12 to 2.3 eV. So a high barrier or a small cross-section here doesn't show that the real capture is slow."}, "known_error": "A random sample, of 69 levels of 25 defects, was repeated in HSE06 in a cell about twice as large, at one k-point. In gaps over 2 eV the levels moved by 0.3% of the gap on average, the relaxation energies by 1.5% of their mean and the barriers by 5% of theirs. In narrower gaps those were 1.3%, 7% and 27%, the last mostly in a few cases. Cross-sections typically moved under twofold, but at worst by over 10⁵ (in Ge). By the later, fuller set of those repeats, about one in nine distances between the minima, and one in seven Huang–Rhys factors, moved by 10% or more. Searching 26 crossings in all coordinates changed their barriers by about 20% of their mean, and lowered 5 by over 0.1 eV. In a small cell, VASP's HSE06 repeated 172 sums of the two relaxation energies to 0.3% of their mean in the wider gaps, and to 0.5% in the narrower. In one more it ended in another electronic state, and was 55% higher. A barrier that rests on an extended curve is rough. Searching 61 defects again, with three times the random moves, found a lower state at 7 of their 183 stable charges (4%).", "definitions": "Q is the mass-weighted distance along the straight line from the higher charge's minimum (x = 0) to the lower's (x = 1). A charge's relaxation energy is its energy at the other's structure above its own minimum. Its phonon energy is from the cell's curvature along Q about that minimum, and its Huang–Rhys factor counts the phonons in its relaxation. A barrier on the curves is the least classical energy at which the two states meet, with the carrier at its band's edge. Tunnelling or a crossing off the line can make a real activation energy far lower, and a repulsive centre's field adds to it. Marcus's is (released − λ)²/4λ, for the mean relaxation energy λ, where the two are within twofold. A capture is inverted if it releases more than the final charge's relaxation energy. Light's energies are vertical ones, between the level and that band's edge. They're given where they lie in the gap and both charges keep the carrier on the defect, and don't show that it glows. A width is at half height, for a Gaussian. It takes one vibration along the line for all those in the cell, and so is narrower than they would give wherever soft and stiff ones both take part. A cross-section is for direct capture by many phonons alone, into one final structure, and is the coefficient over √(3kT/m), with the density-of-states mass. It leaves out capture through excited or hydrogen-like states, other vibrations, Auger capture and light, so a real one can be far larger. The carrier is taken to be in its band, though many oxides trap holes by themselves. A host's atom between the sites, with an empty site beside it, has sometimes just swung aside by about 1 Å, with its bonds whole. A small v is a vacancy.", "notes_with_values_in_HSE06_unless_they_name_another_method": ["Some of these results are doubtful; see the notes after them."], "band_gap_eV": {"HSE06": 1.09, "DD-r²SCAN": 1.1, "HISS": 1.35, "r²SCAN": 0.77}, "level_above_valence_band_eV": {"HSE06": 0.92, "DD-r²SCAN": 0.86, "HISS": 1.17, "r²SCAN": 0.61}, "distance_between_the_minima_u½Å": {"HSE06": 1.91, "DD-r²SCAN": 2.15, "HISS": 2.21, "r²SCAN": 0.57}, "longest_move_of_an_atom_Å": {"HSE06": 0.1, "DD-r²SCAN": 0.11, "HISS": 0.12, "r²SCAN": 0.02}, "states": [{"charge": 2, "net_spin_μB": 0, "structure_in_HSE06": "One P lies on a 4-fold site of Si, with 4 Ge at 2.41 to 2.43 Å. One P lies on a 4-fold site of Si, with 4 Ge at 2.41 to 2.43 Å. Those two atoms are 3.90 Å apart.", "relaxation_energy_eV": {"HSE06": 0.12, "DD-r²SCAN": 0.15, "HISS": 0.18, "r²SCAN": 0.01}, "phonon_energy_meV": {"HSE06": 16, "DD-r²SCAN": 16, "HISS": 17, "r²SCAN": 18}, "Huang_Rhys_factor": {"HSE06": 7.2, "DD-r²SCAN": 9.1, "HISS": 10.0, "r²SCAN": 0.68}}, {"charge": 1, "net_spin_μB": 1, "structure_in_HSE06": "One P lies on a 4-fold site of Si, with 4 Ge at 2.39 to 2.44 Å. One P lies on a 4-fold site of Si, with 4 Ge at 2.39 to 2.44 Å. Those two atoms are 4.10 Å apart.", "relaxation_is_a_rough_one_from_an_extended_curve_in": "HSE06, DD-r²SCAN and HISS", "relaxation_energy_eV": {"HSE06": 0.08, "DD-r²SCAN": 0.11, "HISS": 0.13, "r²SCAN": 0.01}, "phonon_energy_meV": {"HSE06": 10, "DD-r²SCAN": 12, "HISS": 13, "r²SCAN": 15}, "Huang_Rhys_factor": {"HSE06": 7.3, "DD-r²SCAN": 9.5, "HISS": 10.0, "r²SCAN": 0.63}}], "electron_capture": {"reaction": "P_Si–P_Si(+2) + e⁻ → P_Si–P_Si(+1)", "centre": "attractive", "energy_released_eV": {"HSE06": 0.17, "DD-r²SCAN": 0.24, "HISS": 0.18, "r²SCAN": 0.16}, "barrier_rests_on_an_extended_curve_in": "HSE06, DD-r²SCAN and HISS", "barrier_on_the_curves_eV": {"HSE06": 0.03, "DD-r²SCAN": 0.04, "HISS": 0.0, "r²SCAN": "not found, as the level stops moving"}, "Marcus's_barrier_eV": {"HSE06": 0.01, "DD-r²SCAN": 0.02, "HISS": 0.0, "r²SCAN": 0.5}, "emitted_light_eV": {"r²SCAN": 0.15}, "its_width_at_0_K_eV": {"r²SCAN": 0.03}, "absorbed_light_that_frees_the_carrier_eV": {"HSE06": 0.29, "DD-r²SCAN": 0.39, "HISS": 0.36, "r²SCAN": 0.17}, "no_cross_section": "No usable electron–phonon coupling was obtained."}, "hole_capture": {"reaction": "P_Si–P_Si(+1) + h⁺ → P_Si–P_Si(+2)", "centre": "repulsive", "energy_released_eV": {"HSE06": 0.92, "DD-r²SCAN": 0.86, "HISS": 1.17, "r²SCAN": 0.61}, "barrier_rests_on_an_extended_curve_in": "r²SCAN", "barrier_on_the_curves_eV": {"HSE06": 0.49, "DD-r²SCAN": 0.38, "HISS": 0.67, "r²SCAN": "over 2.5"}, "Marcus's_barrier_eV": {"HSE06": 1.75, "DD-r²SCAN": 0.99, "HISS": 1.65, "r²SCAN": "over 2.5"}, "emitted_light_eV": {"HSE06": 0.81, "DD-r²SCAN": 0.71, "HISS": 0.99, "r²SCAN": 0.6}, "its_width_at_0_K_eV": {"HSE06": 0.13, "DD-r²SCAN": 0.14, "HISS": 0.15, "r²SCAN": 0.04}, "absorbed_light_that_frees_the_carrier_eV": {"r²SCAN": 0.62}, "doubts_on_the_cross_section": "In HSE06 the capture releases over three times its relaxation energy, where one vibration gives far too little, and other routes usually take over.", "direct_multiphonon_cross_section_at_300_K_cm²": {"HSE06": 4.4e-24, "DD-r²SCAN": 1.2e-22, "HISS": "under 1e-24", "r²SCAN": "under 1e-24"}, "in_HSE06": {"coupling_eV_per_u½Å": 0.0032, "coupling_taken_at": "P_Si–P_Si(+1)", "Sommerfeld_factor_at_300_K": 0.082, "coefficient_at_300_K_cm³_per_s": 7.6e-17, "cross_section_cm²": {"150 K": "under 1e-24", "450 K": 7.3e-22}, "its_activation_energy_near_300_K_eV": 0.37}}, "agreement_between_methods": {"the_level_lies": {"in the gap's upper half": "HSE06, DD-r²SCAN, HISS and r²SCAN"}, "the_lower_barrier_on_the_curves_is": {"the electron's": "HSE06, DD-r²SCAN and HISS"}, "the_electron's_capture_is": {"inverted": "HSE06, DD-r²SCAN, HISS and r²SCAN"}, "the_hole's_capture_is": {"inverted": "HSE06, DD-r²SCAN, HISS and r²SCAN"}, "range_of_λ_among_the_hybrids_as_percent_of_its_mean": 45}, "atoms_in_HSE06": {"orbital_that_takes_the_carrier": "By Löwdin's projections at x = 0.75 and one k-point, which can make like atoms differ, it has 15% on Ge5 (mostly s), 9% on P2 (mostly p) and 6% on P1 (mostly p), and 21% on the half of the atoms that is furthest from the defect.", "bonds_and_near_distances_that_change_most_Å_from_+2_to_+1": ["Ge7–P1 2.425 → 2.391", "Ge6–P2 2.425 → 2.391", "Ge7–Si2 2.416 → 2.386", "Ge6–Si1 2.416 → 2.386", "Ge5–P1 2.413 → 2.439", "Ge5–P2 2.413 → 2.439"], "columns": "atom | place at x = 0, in Å from the defect's middle | move to x = 1, in Å | moments at x = 0 and 1, in μB", "nearest_atoms": ["P1 | 1.38 0.00 -1.38 | 0.07 0.01 -0.07 | 0.00 0.09", "P2 | -1.38 0.00 1.38 | -0.07 0.01 0.07 | 0.00 0.09", "Ge1 | 2.79 -1.38 0.00 | 0.00 0.01 -0.03 | 0.00 0.01", "Ge2 | 0.00 -1.38 -2.79 | 0.03 0.01 0.00 | 0.00 0.01", "Ge3 | -2.79 -1.38 0.00 | 0.00 0.01 0.03 | 0.00 0.01", "Ge4 | 0.00 -1.38 2.79 | -0.03 0.01 0.00 | 0.00 0.01", "Ge5 | 0.00 1.42 0.00 | 0.00 -0.08 0.00 | 0.00 0.14", "Ge6 | -2.78 1.41 2.78 | -0.06 -0.02 0.06 | 0.00 0.05", "Ge7 | 2.78 1.41 -2.78 | 0.06 -0.02 -0.06 | 0.00 0.05", "Si1 | -4.16 -0.01 4.16 | -0.04 0.00 0.04 | 0.00 0.03", "Si2 | 4.16 -0.01 -4.16 | 0.04 0.00 -0.04 | 0.00 0.03"]}, "curves_in_HSE06": {"columns": "x | Q in u½Å | the cell's energy in eV above its own minimum, of P_Si–P_Si(+2) | of P_Si–P_Si(+1). Brackets mark a point that the curve leaves out, as one charge's electrons are changing their state there or before it, and a dash one that wasn't obtained.", "points": ["-4.82 | -9.19 | 2.586 | (2.311)", "-3.50 | -6.67 | 1.392 | (1.294)", "-2.27 | -4.33 | 0.595 | (0.553)", "-1.09 | -2.08 | 0.139 | (0.137)", "0.00 | 0.00 | 0.000 | (0.009)", "0.25 | 0.48 | 0.007 | (0.002)", "0.50 | 0.95 | 0.030 | (0.002)", "0.75 | 1.43 | 0.067 | 0.002", "1.00 | 1.91 | 0.119 | 0.000", "3.87 | 7.39 | 1.761 | 0.689", "4.98 | 9.50 | (2.829) | 1.427", "6.23 | 11.88 | – | 2.596"]}, "host_crystal": {"primitive_cell_Å": ["2.7734 -2.7734 0.0000", "-2.7734 0.0000 -2.7734", "2.7734 2.7734 0.0000"], "supercell_matrix": [[3, 6, 3], [3, 0, 3], [3, 0, -3]], "nearest_image_Å": 16.6, "means_over_directions_in_HSE06": {"optical_permittivity": 12.37, "static_permittivity": 12.4}, "masses_of_one_band_and_valley_in_HSE06": {"electron": {"density_of_states": 0.33, "harmonic_mean": 0.26}, "hole": {"density_of_states": 0.46, "harmonic_mean": 0.16}}}, "notes_on_the_results": {"notes_with_values_in_HSE06_unless_they_name_another_method": ["The search for starts, in HSE06 or r²SCAN, met a state a little under its own lowest P_Si–P_Si(+2), at this charge or another, in which the host had rearranged further or another defect had formed. That state wasn't taken as a start.", "In the search for starts this pair at +2 and +1 lay above its separated parts at every Fermi level, so there it isn't bound, and would last only while they can't move.", "In r²SCAN the level stops moving along the line before it reaches the conduction band. An excited state, which an extended curve may follow, or other motions could still take it there, so this doesn't show that electrons are captured slowly.", "In r²SCAN the carrier's orbital reaches across much of the cell, so its values may depend on the cell's size."]}, "run_times": ["HSE06 relaxation and search for lower electronic states in our DFT code, 3 runs (216 atoms): 28 to 42 s each on one H100.", "HSE06 in our DFT code: both charges' relaxations, the points of both curves, and the searches for lower electronic states (216 atoms): 351 s on one H100.", "HSE06 relaxation of the perfect supercell, and band edges in the primitive cell, in our DFT code (216 atoms): 20 s on one H200.", "HSE06 electron–phonon couplings with the band edges in our DFT code (216 atoms): 241 s on one H100.", "DD-r²SCAN in our DFT code: both charges' relaxations, the points of both curves, and the searches for lower electronic states (216 atoms): 593 s on one H100.", "DD-r²SCAN relaxation of the perfect supercell, and band edges in the primitive cell, in our DFT code (216 atoms): 28 s on one H200.", "HISS in our DFT code: both charges' relaxations, the points of both curves, and the searches for lower electronic states (216 atoms): 404 s on one H100.", "HISS relaxation of the perfect supercell, and band edges in the primitive cell, in our DFT code (216 atoms): 24 s on one H200.", "r²SCAN in our DFT code: both charges' relaxations, the points of both curves, and the searches for lower electronic states (216 atoms): 2,860 s on 32 vCPUs (AMD EPYC 9755).", "r²SCAN relaxation of the perfect supercell, and band edges in the primitive cell, in our DFT code (216 atoms): 45 s on 32 vCPUs (AMD EPYC)."]}